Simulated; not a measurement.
{"formula": "Sc5Au", "space_group": "C2/m", "property": "Mössbauer parameters", "of": {"nucleus": "197Au"}, "method": {"name": "r²SCAN", "program": "dft", "known_error": "Those of linear gold(I) were 11 to 38% too small, and those of square-planar gold(III) up to 1.9 mm/s off, most of all where the measured one is near zero. These runs use the DFT code's usual PAW data, as the ground state did."}, "notes": ["The hyperfine field rests on the calculated magnetic order, leaves out its orbital and dipolar parts, which can be as large, and isn't given as a value. It has hardly been tested at this nucleus, and may be several times off.", "Spin–orbit coupling is left out, which can move the gradients at and beside Au. In our tests it moved some heavy elements' by next to nothing, and Bi's in Bi₂Se₃ by over half.", "The gradients are those of the magnetic state, whose order, uneven filling of the orbitals or slight distortion can give a site a gradient or an asymmetry that the structure's symmetry forbids.", "The line was fitted to shifts from −1.47 to +2.45 mm/s, so one outside that range may be further off.", "The remaining notes are on the crystal's structure and ground state.", "r²SCAN can give a metal moments that are too large, or that the real one lacks, and can choose the wrong order."], "values": {"sites": {"Au": {"isomer_shift_mm_per_s": null, "quadrupole_splitting_mm_per_s": -1.58, "Vzz_1e21_V_per_m2": -13.8, "asymmetry": 0.69, "Vzz_axis": "at 79° to its shortest bond (to Sc)", "contact_hyperfine_field_T": null}}}, "structure": {"cell": {"a": 11.217, "b": 3.428, "c": 7.831, "beta": 112.68}, "sites": [["Sc", "2a", 0, 0, 0], ["Sc", "4i", 0.3268, 0, 0.1958], ["Sc", "4i", 0.357, 0, 0.6371], ["Au", "2c", 0, 0, 0.5]], "relaxed_in": "r²SCAN", "starting_structure": "a calculated one from the Alexandria database"}, "ground_state": {"method": "r²SCAN", "program": "dft", "energy_above_hull_meV_per_atom": 105, "magnetic_order": "ferromagnetic"}, "notes_on_the_results": {"notes": ["The parameters are for atoms at rest. Velocities are for the γ ray of 77.3 keV. The splitting has the sign of eQVzz, for the ground level's tabulated quadrupole moment Q of +547 mb (Stone, IAEA, INDC(NDS)-0833, 2021).", "At Au the isomer shift comes out as +6.43 mm/s.", "At Au the calculation gives a contact hyperfine field of +2.3 T, counted as positive along the crystal's net spin moment.", "By Löwdin's projections in the DFT code, Au's d orbitals hold 9.57 electrons, and dxy + dx²−y² − (dxz + dyz)/2 − dz² is +0.01, with z along the axis of Vzz. These counts move charge from anions to cations, so they compare only between sites with like neighbours, and to about 0.03 electron. A positive imbalance makes Vzz more positive, but uneven p orbitals, which aren't counted, often outweigh it.", "The isomer shift is against a source in Pt, from the density at the nucleus by a straight line that is fitted to the measured shifts of 12 sites. It misses those by nearly a fifth of their range, so the shift isn't given as a value."]}, "run_times": {"this_property": ["r²SCAN single point with electric field gradients (6 atoms, 2,880 k-points, spin-polarised): 4.1 min on 16 vCPUs (Intel Xeon).", "r²SCAN single point with electric field gradients on a coarser k-mesh as a check (6 atoms, 1,440 k-points, spin-polarised): 4.7 min on 16 vCPUs (Intel Xeon).", "r²SCAN single point (6 atoms, 900 k-points, spin-polarised): 66 s on 16 vCPUs (Intel Xeon).", "Together these used 2.6 vCPU-hours."]}}